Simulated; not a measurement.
{"formula": "Pd3Se4", "space_group": "Fd-3m", "property": "Bader charges", "method": {"name": "r²SCAN, with Bader's analysis of the density", "program": "our DFT code", "known_error": "In our tests on over 100 crystals, our DFT code's and VASP's mean charges of an element differed by 0.01 e in the median, and by about 0.3 e at most, in perchlorates, where our DFT code's match a calculation with all the electrons."}, "notes": ["Sites are numbered by element in the order of the structure's list, and are given only where an element's atoms differ by 0.05 e or more.", "A Bader charge is not an oxidation state: in a salt it's usually smaller, and in an alloy it also counts how the atoms share the space.", "Our own script averages the atoms' charges, and gives any maximum of the density on a bond between two like atoms of a non-metal or metalloid to those atoms.", "Electrons between the atoms, as in an electride, count as an atom's unless the density has a maximum there."], "structure": {"origin_choice": 2, "cell": {"a": 10.547}, "sites": [["Pd", "8a", 0.125, 0.125, 0.125], ["Pd", "16d", 0.5, 0.5, 0.5], ["Se", "32e", 0.2602, 0.2602, 0.2602]], "relaxed_in": "r²SCAN", "starting_structure": "a calculated one from the Alexandria database"}, "values": {"mean_charges_e": {"Pd": 0.24, "Se": -0.18}, "charges_of_unlike_sites_e": {"Pd1": 0.13, "Pd2": 0.3}, "mean_basin_volumes_Å3": {"Pd": 18.0, "Se": 23.2}}, "ground_state": {"method": "r²SCAN", "program": "our DFT code", "energy_above_hull_meV_per_atom": 36, "magnetic_order": "none"}, "notes_on_the_results": {"notes": ["The remaining notes are on the crystal's structure and ground state.", "An estimate puts this formula's other structure higher. It rests on a stored DFT result in our DFT code's r²SCAN+rVV10, shifted by a fit to the scale of our DFT code's r²SCAN. Only the shift depends on a structure that a learned potential relaxed."]}, "run_times": {"this_property": ["Our DFT code, r²SCAN single point with Bader charges (14 atoms, 7×7×7 k-mesh): 26 s on 4 vCPUs (AMD EPYC)."]}}